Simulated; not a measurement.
{"formula": "SrCu2(BO3)2", "space_group": "I-42m", "property": "lattice thermal conductivity", "of": {"temperature_K": 600}, "method": {"name": "the phonons' Boltzmann equation with three-phonon, four-phonon and isotope scattering but none by spins, and wave-like tunnelling between branches, on forces from r²SCAN", "program": "The DFT code, phono3py 4.13 and FourPhonon 1.3, with our own scripts for the force constants", "known_error": "In our tests near 300 K, some in PBEsol, crystals that were too anharmonic for this method or had imaginary modes came out at 0.3 to 4 times the measured value."}, "notes": ["An element's sites are numbered in the order in which the structure lists them.", "Wavevectors q are in the reciprocal axes of the conventional cell.", "The remaining notes are on the crystal's structure and ground state.", "A non-collinear magnetic order, of which none was calculated, may be lower.", "r²SCAN can choose the wrong magnetic order, or give one to a crystal that really has none."], "caution": "Some of these results are doubtful; see the notes after them.", "structure": {"cell": {"a": 8.999, "c": 6.68}, "sites": [["Sr", "4c", 0, 0.5, 0], ["Cu", "8i", 0.1148, 0.1148, 0.2232], ["B", "8i", 0.2042, 0.2042, 0.7582], ["O", "8i", 0.0982, 0.0982, 0.7872], ["O", "16j", 0.1462, 0.328, 0.2447]], "relaxed_in": "r²SCAN", "starting_structure": "a calculated one from the Materials Project"}, "values": {"conductivity_W_per_m_K": null}, "ground_state": {"method": "r²SCAN", "program": "dft", "energy_above_hull_meV_per_atom": 35, "magnetic_order": "antiferromagnetic"}, "notes_on_the_results": {"notes": ["The conductivity isn't settled, since the calculation gives its phonons a mean width of 18.2% of their frequencies, counting none as over 100%, which is too wide for the method, whose limit is 8%. That width may be the method's error, since the crystal has stiff bonds, with phonons up to 1420 cm⁻¹, and where such bonds swing, as in a molecular ion, this method can overstate four-phonon scattering. Without four-phonon scattering, whose calculated rates are unsure once they are so high, the mean width would be 5.6%. The fitted force constants give no imaginary phonon.", "The solution itself came to 1.04 W/(m K), as a mean over directions. That and the figures below may be far off, and count as no values. In our tests, crystals that were too anharmonic mostly came out at 0.4 to 0.9 times their measured conductivities, but CuI at 4 times. The force constants were fitted to the forces in 32 randomly displaced supercells, with Born charges found by perturbation theory with PBEsol+U, on the crystal as relaxed in that, with a U of 7 eV on Cu.", "By direction, the solution came to 1.33 W/(m K) in the plane of a and b, and 0.47 along c.", "The forces are those of the antiferromagnetic state that was calculated, at 0 K. Its spins then have less symmetry than the crystal, so the fit averages the force constants over their domains, and misses the harmonic forces by 0.5%. Heat that the spins carry is left out, and so is their scattering of phonons. That scattering would lower the lattice's part, above all where the spins are disordered. In our test at 300 K, MnF₂, MnO and MnTe, and NiO and Fe₂O₃ with a U, came out at 0.7 to 1.4 times their measured conductivities, but Cr₂O₃ at 3.4 times.", "The heat capacity is 2.90 MJ/(m³ K). In displacements as large as classical thermal motion's, the cubic forces are 20% of the harmonic ones. The strongest bonds set that figure, which says little of a loosely held atom. Over all the modes, most of which carry little heat, the phonons' widths are on average 18.2% of their frequencies, and would be 5.6% without four-phonon scattering. Four-phonon collisions make 51% of the scattering of those that carry the heat.", "Half of the heat is carried by phonons below 159 cm⁻¹, and nine tenths below 449, in a spectrum that reaches 1420 and whose widest gap runs from 957 to 1201. Half is carried by free paths of over 0.69 nm, in modes that hold 5.3% of the heat capacity. Half is carried by phonons that are faster than 2.2 km/s, and half by those that live longer than 0.31 ps. These medians follow whichever modes still carry the heat, so more scattering can raise them. Those figures are of the mean over directions. In the worst one, half of the heat is carried by modes that hold 2.2% of the heat capacity, and the carriers' velocities have a median component that way of 1.5 km/s, and their lifetimes a median of 0.27 ps. In the best, those are 2.4%, 2.0 km/s and 0.32 ps.", "By frequency, in steps of 100 cm⁻¹ from zero, the shares of the heat are 36, 29, 10, 8, 11, 0 and 5%, with 2% above 700. By branch, counted from the lowest at each wavevector, the first 6 carry 6, 8, 10, 9, 1 and 1%, and the other 60 together 65%.", "These are the 8 modes with the largest shares of the heat on this mesh of 250 wavevectors, each with its number of equivalent wavevectors, its frequency, speed and lifetime, and their joint share: branch 2 at q = (1/5, 0, 1/5), ×8, 38 cm⁻¹, 4.3 km/s, 0.86 ps, 3.1%; branch 3 at q = (2/5, 1/5, 2/5), ×16, 75 cm⁻¹, 3.1 km/s, 0.90 ps, 2.2%; branch 4 at q = (1/5, 0, 0), ×4, 64 cm⁻¹, 6.7 km/s, 0.48 ps, 1.9%; branch 4 at q = (1/5, 0, 1/5), ×8, 65 cm⁻¹, 6.4 km/s, 0.23 ps, 1.8%; branch 2 at q = (1/5, 0, 2/5), ×8, 46 cm⁻¹, 3.4 km/s, 1.1 ps, 1.7%; branch 4 at q = (1/5, 0, 2/5), ×8, 71 cm⁻¹, 4.9 km/s, 0.44 ps, 1.5%; branch 3 at q = (2/5, 0, 1/5), ×8, 68 cm⁻¹, 3.7 km/s, 0.71 ps, 1.4%; branch 3 at q = (2/5, 2/5, 2/5), ×8, 87 cm⁻¹, 2.8 km/s, 1.4 ps, 1.4%. The modes nearest Γ also stand for the longer waves that the mesh misses, so their shares, and those of the lowest frequencies, depend on the mesh. The four-phonon rates are sampled at random, so the lifetime and share of a mode that is scattered mostly that way can be far off.", "It would be 95% higher without four-phonon scattering, 1% higher with one isotope of each element, and the same by relaxation times. Tunnelling between modes gives 59% of it, or 0.61 W/(m K), which is left out of the shares of the heat above. Our own correction for the longest sound waves, which phono3py's mesh samples poorly, gives 3% of the conductivity. In grains of 100 nm, whose walls scatter every phonon, it is 1.03 W/(m K), or 99% as much. That includes 0.61 W/(m K) of tunnelling, which was calculated again with the walls' scattering added to the modes' widths. Of the heat in those grains, tunnelling aside, half is carried below 160 cm⁻¹ and nine tenths below 449, and the lowest three branches carry 24%. With tunnelling, the conductivity within such a grain is 1.32 W/(m K) along a, 1.32 along b and 0.46 along c. Tunnelling isn't calculated again for the mean values without four-phonon scattering and with one isotope of each element, but is held at 0.61 W/(m K).", "By the fitted force constants, the lowest optical mode at Γ is 43 cm⁻¹, moving the atoms mostly along c, with 71% of its kinetic energy on Cu and 28% on O (26% on O1); and the lowest mode of the waves that double the cell, at q = (1/2, 1/2, 0), is 35 cm⁻¹, moving the atoms mostly along c, with 44% of its kinetic energy on Sr, 32% on O (30% on O2) and 19% on Cu. Under 40 cm⁻¹ the fit can be off by tens of cm⁻¹, and can hide a weak instability. A mode can be low because its atoms are heavy, so these shares needn't show which atom is held most loosely.", "At 600 K its phonons are strongly damped. Heat then also shifts their frequencies, which is left out, and can change the value by a third or more. The widths and the four-phonon share may be too high, and the conductivity too low, since the crystal has stiff bonds, with phonons up to 1420 cm⁻¹, and where such bonds swing, as in a molecular ion, this method can overstate four-phonon scattering.", "A separate calculation of its harmonic spectrum, by frozen waves, found no imaginary mode at its own wavevectors.", "The remaining notes are on the crystal's structure and ground state.", "The crystal's relaxation began in space group I4cm with 22 atoms in the primitive cell, and didn't keep that symmetry.", "Without a U, the gap in r²SCAN of a compound with moments on an open d shell can be several times too narrow."]}, "run_times": {"this_property": ["Drawing of randomly displaced supercells: 3 s on 4 vCPUs (AMD EPYC).", "r²SCAN single point, 36 runs (spin-polarised): from 44 s (132 atoms, 4 k-points) to 4.8 min (220 atoms, 4 k-points) on 16 vCPUs (AMD EPYC), summing to 77 min.", "PBEsol+U single point, 2 runs (44 atoms, 16 k-points, spin-polarised): 45 to 52 s each on 4 vCPUs (AMD EPYC).", "PBEsol+U single point (44 atoms, 96 k-points, spin-polarised): 84 s on 16 vCPUs (AMD EPYC).", "PBEsol+U search for the lowest filling of the orbitals (44 atoms, 9 k-points, spin-polarised, light settings): 76 s on 4 vCPUs (AMD EPYC).", "PBEsol+U relaxation (44 atoms, 16 k-points, spin-polarised, 8 steps): 40 s on 16 vCPUs (AMD EPYC).", "PBEsol+U single point with band energies, 2 runs (44 atoms, 96 k-points, spin-polarised): 89 s (bands at 38 k-points) and 2.9 min (bands at 58 k-points) on 16 vCPUs (AMD EPYC).", "PBEsol+U DFPT permittivity and Born charges with their ground state (44 atoms, 30 k-points, 36-point k-mesh for the field's response in a reduced basis, spin-polarised): 16 min on 16 vCPUs (AMD EPYC).", "phono3py and FourPhonon, phonon Boltzmann transport with three-phonon scattering and randomly sampled four-phonon processes, after a fit of force constants to given forces (22 atoms, 250 three-phonon q-points): 6.0 min on 16 vCPUs (AMD EPYC).", "Together these used 28 vCPU-hours."]}}